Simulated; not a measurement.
{"formula": "Na2Mg2BiAs", "space_group": "P4mm", "property": "electric field gradients and quadrupole couplings", "method": {"name": "r²SCAN+rVV10", "program": "dft", "known_error": "In our tests on 74 crystals, 83 quadrupole couplings of various elements lay typically 10% from the measured ones, and within 25% four times in five, though small ones can be far off."}, "notes": ["The gradients are for atoms at rest. Vzz is the tensor's principal value of largest size. A coupling is the size of eQVzz/h, for the isotope's tabulated quadrupole moment Q (Stone, IAEA, INDC(NDS)-0833, 2021, and for Bi arXiv:2503.19488). A site's number counts its element's sites in the structure's order. The gradients are calculated with harder PAW data than usual, which can change the gradients at elements other than Bi by about a tenth.", "Spin–orbit coupling is left out, which can move the gradients at and beside Bi. In our tests it moved some heavy elements' by next to nothing, and Bi's in Bi₂Se₃ by over half.", "The remaining notes are on the crystal's structure and ground state.", "The ground state's two gaps alone don't show whether spin–orbit coupling has inverted the bands.", "Without spin–orbit coupling, the gap in r²SCAN+rVV10 of a compound of Pb, Bi or Po can be far wider than the real one, as it is in PbTe and Bi₂Te₃.", "With spin–orbit coupling a gap in r²SCAN+rVV10 is usually too narrow, unless the bands are inverted, so it needn't be nearer the real one than the gap without."], "structure": {"cell": {"a": 4.534, "c": 7.442}, "sites": [["Na", "1a", 0, 0, 0], ["Na", "1b", 0.5, 0.5, 0.2748], ["Mg", "2c", 0.5, 0, 0.6623], ["Bi", "1a", 0, 0, 0.4175], ["As", "1b", 0.5, 0.5, 0.8653]], "relaxed_in": "r²SCAN+rVV10", "starting_structure": "a calculated one from the Open Quantum Materials Database"}, "values": {"sites": {"Na1": {"Vzz_1e21_V_per_m2": -0.139, "asymmetry": 0.0, "isotope": "23Na", "quadrupole_coupling_size_MHz": 0.349, "highest_NQR_line_MHz": 0.175}, "Na2": {"Vzz_1e21_V_per_m2": -0.23, "asymmetry": 0.0, "isotope": "23Na", "quadrupole_coupling_size_MHz": 0.579, "highest_NQR_line_MHz": 0.29}, "Mg": {"Vzz_1e21_V_per_m2": -0.34, "asymmetry": 0.56, "isotope": "25Mg", "quadrupole_coupling_size_MHz": 1.64, "highest_NQR_line_MHz": 0.468}, "Bi": {"Vzz_1e21_V_per_m2": 18.4, "asymmetry": 0.0, "Vzz_axis": "along c (towards a neighbouring Na)", "isotope": "209Bi", "quadrupole_coupling_size_MHz": 188, "highest_NQR_line_MHz": 31.3}, "As": {"Vzz_1e21_V_per_m2": -2.66, "asymmetry": 0.0, "isotope": "75As", "quadrupole_coupling_size_MHz": 20.0, "highest_NQR_line_MHz": 9.99}}}, "ground_state": {"method": "r²SCAN+rVV10", "program": "dft", "energy_above_hull_meV_per_atom": 26, "magnetic_order": "none"}, "notes_on_the_results": {"notes": ["By Löwdin's projections, Bi's p orbital along the axis of Vzz holds 1.58 electrons, and the two across it 1.63 each on average. These counts move charge from anions to cations, so they compare only between sites with like neighbours, and to about 0.03 electron. In our tests an imbalance of under 0.2 electron followed the gradient poorly."]}, "run_times": {"this_property": ["r²SCAN+rVV10 single point with electric field gradients (6 atoms, 256 k-points, 800 eV cutoff): 26 s on 4 vCPUs (Intel Xeon).", "r²SCAN+rVV10 single point (6 atoms, 256 k-points): 23 s on 4 vCPUs (Intel Xeon).", "Together these used 3.3 vCPU-minutes."]}}